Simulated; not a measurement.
{"formula": "Au7ZnAl2", "space_group": "I4/mmm", "property": "relaxed structure and formation energy", "method": {"name": "r²SCAN", "program": "dft", "known_error": "On alloys and other crystals with few anions or none in our tests, it missed measured formation enthalpies by 0.05 eV per atom and volumes by 1.5% on average. Its competing phases and elements may have used any of our builds. Put on one zero, their energies agreed within 0.13 meV per atom in nine of ten, but about one magnetic run in fifty ended in another state."}, "notes": ["A learned potential took the relaxation's first steps, and DFT finished it. No distortion of lower symmetry was looked for, except any that an order of spins or orbitals brings, so the crystal may be unstable against one.", "The values with spin–orbit coupling rest on a further run, with no atom moved. All the others leave it out.", "The hull is built from a list of measured and predicted phases of these elements, in the same method. Most of those were relaxed by a learned potential and then loosely by DFT, which in a few left the potential's cell as it was.", "In our tests the cohesive energies of 22 transition metals missed by 0.4 eV per atom on average, and a compound carries its elements' errors in proportion.", "The states at the Fermi level are averaged over about 0.1 eV.", "A label such as Au1 counts that element's sites, in the structure's order.", "The formation energy is relative to fcc Au, hcp Zn and fcc Al.", "Our list of phases has no other structure of this formula, so none was compared."], "values": {"formation_energy_eV_per_atom": -0.233, "energy_above_hull_meV_per_atom": 21, "cohesive_energy_eV_per_atom": 3.49, "band_gap_eV": 0.0, "states_at_fermi_level_per_eV_per_atom": 0.3, "unenhanced_sommerfeld_coefficient_mJ_per_K2_per_mol_of_atoms": 0.7, "density_g_per_cm3": 14.05, "volume_Å3_per_atom": 17.71, "magnetic_order": "none", "formation_energy_with_spin_orbit_eV_per_atom": -0.241, "band_gap_with_spin_orbit_eV": 0.0, "states_at_fermi_level_with_spin_orbit_per_eV_per_atom": 0.31, "dimensions_of_bonding": 3, "is_polar": false, "nearest_neighbours_Å": {"Au–Al": 2.59, "Au–Au": 2.84, "Au–Zn": 2.84}, "neighbours": {"Au1": "8 Au at 2.84 Å and 4 Zn at 3.03 Å", "Au2": "4 Al at 2.61 Å and 6 Au (2 at 2.95 and 4 at 3.03 Å)", "Au3": "2 Al at 2.59 Å, 7 Au (2 at 2.84, 1 at 2.95 and 4 at 3.03 Å) and 2 Zn at 2.84 Å", "Zn": "12 Au (8 at 2.84 and 4 at 3.03 Å) [cuboctahedron]", "Al": "8 Au (4 at 2.59 and 4 at 2.61 Å) [cube]"}, "lowest_mixture_of_other_formulas": [{"formula": "Au7Al4", "space_group": "P2_1/m", "share_of_atoms": 0.4, "formation_energy_eV_per_atom": -0.349, "structure_is_from": "our own calculations"}, {"formula": "Au3Zn", "space_group": "Cmce", "share_of_atoms": 0.4, "formation_energy_eV_per_atom": -0.149, "structure_is_from": "the Materials Project"}, {"formula": "Au8Al3", "space_group": "R-3c", "share_of_atoms": 0.2, "formation_energy_eV_per_atom": -0.274, "structure_is_from": "the Materials Project"}], "energy_above_that_mixture_meV_per_atom": 21}, "structure": {"cell": {"a": 4.289, "c": 19.25}, "sites": [["Au", "2a", 0, 0, 0], ["Au", "4d", 0, 0.5, 0.25], ["Au", "8g", 0, 0.5, 0.0969], ["Zn", "2b", 0, 0, 0.5], ["Al", "4e", 0, 0, 0.1725]], "relaxed_in": "r²SCAN", "before_relaxation": {"source": "a calculated one from the Alexandria database", "space_group": "I4/mmm", "cell": {"a": 4.234, "c": 20.38}, "sites": [["Au", "2a", 0, 0, 0], ["Au", "4d", 0, 0.5, 0.25], ["Au", "8g", 0, 0.5, 0.0973], ["Zn", "2b", 0, 0, 0.5], ["Al", "4e", 0, 0, 0.1729]]}}, "notes_on_the_results": {"notes": ["No lower state came from starting with parallel spins."]}, "run_times": {"relaxation_and_ground_state": ["The learned potential PET-MAD, first guess at the structure, which DFT may not use (10 atoms): 10 s on 4 vCPUs (AMD EPYC).", "r²SCAN single point, 5 runs (10 atoms): from 9 s (243 k-points, light settings) to 17 s (512 k-points) on 4 vCPUs (AMD EPYC), summing to 66 s.", "r²SCAN relaxation, 2 runs (10 atoms, 243 k-points): 7 s (2 steps) and 13 s (10 steps) on 16 vCPUs (AMD EPYC).", "r²SCAN single point with band energies (10 atoms, 243 k-points, bands at 127 k-points): 10 s on 16 vCPUs (AMD EPYC).", "r²SCAN single point with density of states (10 atoms, 147 k-points, 1,176-point k-mesh for the density of states): 19 s on 4 vCPUs (AMD EPYC).", "r²SCAN+SOC single point with density of states (10 atoms, 147 k-points, 1,176-point k-mesh for the density of states): 26 s on 16 vCPUs (AMD EPYC).", "Together these used 21 vCPU-minutes."]}}